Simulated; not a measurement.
{"property": "how strain changes a point defect's energies", "host": "θ-phase CuAl2", "formula": "CuAl2", "defect": "Sc on a site of Cu", "symbol": "Sc_Cu", "method": "Plane-wave PAW DFT, in a supercell of 96 sites with 6×6×6 k-points, Methfessel–Paxton smearing of 0.2 eV and the defect's own symmetry, at 0 K and without vibrations, dispersion or spin–orbit coupling. It started on that site and was rattled and relaxed, and no other site was searched. PBEsol relaxed the atoms to 0.005 eV/Å without strain, and to 0.01 at each strain of the series. r²SCAN and RPBE each moved the atoms again, without strain. Each method has its own lattice and elastic constants, and its cutoff's middle is 390 eV in PBEsol, 450 eV in r²SCAN and 390 eV in RPBE. Each relaxed cell was searched for lower electronic states of that symmetry. A strained one starts from the unstrained structure and magnetic order, so another form may come lower under strain. Dipoles come from the stress less the perfect supercell's, averaged over the defect's own symmetry.", "known_error": "On about 4×4×4 k-points the main method (PBEsol, or RPBE in Fe, Co and Ni) missed 63 measured volumes of solutes and vacancies in elemental metals by just over 25% of their mean size on average, with every clear sign right, which narrowly fails a mark that was set beforehand. It was worst in iron and for both vacancies that were checked, whose contractions came out about twice the measured ones. No compound was checked. The series' departures from straight lines depend on the k-mesh, and are unsure.", "definitions": "Strain and stress are positive in tension. The conventional cell's a lies along x and its b in the plane of x and y, and tensors are listed as xx, yy, zz, yz, xz and xy. The elastic dipole is minus the formation energy's slope in the strain, with the atoms' chemical potentials fixed. The relaxation volume is that energy's slope in the pressure, where 1 Å³ is 6.24 meV/GPa. It's the crystal's change of volume at a fixed number of sites. An atom's listed neighbours are only its nearest, and may leave out bonds that are over about a tenth longer. Under biaxial strain the crystal is a film on the named plane with a free face, and under uniaxial stress a bar along the named direction with free sides, both by linear elasticity.", "notes": ["In this host the slopes under biaxial strain or uniaxial stress may depend on the k-mesh. In three of eight repeats on a finer k-mesh in non-cubic metals, a single defect's slope under biaxial strain or uniaxial stress moved by 12 to 17%, while its volume held."], "host_crystal": {"space_group": "I4/mcm", "a_b_c_Å": {"PBEsol": [5.999, 5.999, 4.818], "r²SCAN": [6.001, 6.001, 4.8], "RPBE": [6.107, 6.107, 4.913]}, "volume_per_atom_Å3": {"PBEsol": 14.45, "r²SCAN": 14.4, "RPBE": 15.27}, "bulk_modulus_GPa": {"PBEsol": 109, "r²SCAN": 114, "RPBE": 94}, "elastic_constants_in_PBEsol_GPa": {"C11": 186, "C12": 78, "C13": 65, "C33": 194, "C44": 33, "C66": 54}}, "structure_in_PBEsol": {"point_group_within_0.04_Å": "2", "in_words": "One Sc has 2 Cu at 2.53 Å and 4 Al at 2.64 to 2.68 Å, and lies 0.67 Å from a site of Cu, which in the perfect crystal has 10 neighbours at a mean 2.53 Å. The host's other largest moves are Al by 0.64 Å and Al by 0.64 Å.", "nearest_atoms_Å": ["Sc 0.00 0.00 0.00", "Cu 0.42 -0.45 2.46", "Cu 0.45 -0.42 -2.46", "Al -2.01 0.40 1.67", "Al -0.40 2.01 -1.67", "Al 1.67 1.62 1.34", "Al -1.62 -1.67 -1.34"]}, "Bader_charges_and_volumes_in_PBEsol": "Sc +1.07 e and 11.8 Å³; the perfect host's Al +0.90 e and 11.9 Å³; the perfect host's Cu -1.81 e and 19.5 Å³", "elastic_dipole_eV": {"PBEsol": [7.8, 7.8, 19.0, 0.8, 0.8, 4.5], "r²SCAN": [8.6, 8.6, 21.9, 0.9, 0.9, 5.0], "RPBE": [7.0, 7.0, 18.1, 0.7, 0.7, 4.3]}, "relaxation_volume_Å3": {"PBEsol": 17.1, "r²SCAN": 18.5, "RPBE": 18.5}, "slopes_of_the_formation_energy": {"meV_per_%_of_biaxial_strain": {"(0 0 1)": {"PBEsol": -29, "r²SCAN": -22, "RPBE": -25}}, "meV_per_%_of_strain_under_uniaxial_stress": {"[1 0 0]": {"PBEsol": -10, "r²SCAN": -7, "RPBE": -8}}}, "agreement_of_the_methods": "Each of the defect's volumes and slopes has 3 methods. Of the 3 that aren't close to zero, they agree on every sign, and their range is a median 25% of the largest size.", "series_in_PBEsol": {"hydrostatic_pressure": {"volume_change_%": [-1.5, 0.0, 1.5], "pressure_GPa": [1.69, 0.0, -1.58], "defect": {"change_in_formation_energy_meV": [177, 0, -172], "mean_distance_from_Sc_to_its_2_nearest_Cu_Å": [2.518, 2.531, 2.544]}}, "biaxial_strain_on_(0 0 1)": {"strain_%": [-2.0, -1.0, 0.0, 1.0, 2.0], "stress_GPa": [-4.53, -2.26, 0.0, 2.13, 4.16], "volume_change_per_unit_strain": 1.33, "defect": {"change_in_formation_energy_meV": [86, 35, 0, -33, -87], "mean_distance_from_Sc_to_its_2_nearest_Cu_Å": [2.582, 2.556, 2.531, 2.502, 2.468]}}, "uniaxial_stress_along_[1 0 0]": {"strain_%": [-1.0, 0.0, 1.0], "stress_GPa": [-1.43, 0.0, 1.45], "volume_change_per_unit_strain": 0.44, "defect": {"change_in_formation_energy_meV": [9, 0, -11], "mean_distance_from_Sc_to_its_2_nearest_Cu_Å": [2.539, 2.531, 2.521]}}}, "run_times": ["PBEsol relaxation, in the DFT code (96 atoms): 78 s on 32 vCPUs (AMD EPYC 9755).", "PBEsol relaxation and search for lower states of the perfect supercell, in the DFT code (96 atoms): 37 s on 32 vCPUs (AMD EPYC).", "PBEsol relaxation and search for lower states, in the DFT code (96 atoms): 705 s on 32 vCPUs (AMD EPYC 9755).", "PBEsol relaxations and searches for lower states under strain of the perfect supercell, in the DFT code, 3 runs (96 atoms): 70 to 139 s each on 32 vCPUs (AMD EPYC).", "PBEsol relaxations and searches for lower states under strain, in the DFT code, in which at least one calculation stopped for want of memory, 2 runs (96 atoms): 307 to 599 s each on 32 vCPUs (AMD EPYC).", "PBEsol relaxations and searches for lower states under strain, in the DFT code, 3 runs (96 atoms): 1,257 to 1,559 s each on 32 vCPUs (AMD EPYC, Intel Xeon).", "r²SCAN relaxation and search for lower states of the perfect supercell, in the DFT code (96 atoms): 51 s on 32 vCPUs (AMD EPYC).", "r²SCAN relaxation and search for lower states, in the DFT code (96 atoms): 1,178 s on 32 vCPUs (AMD EPYC 9755).", "RPBE relaxation and search for lower states of the perfect supercell, in the DFT code (96 atoms): 33 s on 32 vCPUs (AMD EPYC).", "RPBE relaxation and search for lower states, in the DFT code (96 atoms): 584 s on 32 vCPUs (AMD EPYC)."]}